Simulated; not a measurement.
{"formula": "MnCr2S4", "space_group": "Fd-3m", "property": "Bader charges", "method": {"name": "r²SCAN, with Bader's analysis of the density", "program": "our DFT code", "known_error": "In our tests on over 100 crystals, our DFT code's and VASP's mean charges of an element differed by 0.01 e in the median, and by about 0.3 e at most, in perchlorates, where our DFT code's match a calculation with all the electrons."}, "notes": ["A Bader charge is not an oxidation state: in a salt it's usually smaller, and in an alloy it also counts how the atoms share the space.", "Our own script averages the atoms' charges, and gives any maximum of the density on a bond between two like atoms of a non-metal or metalloid to those atoms.", "The remaining notes are on the crystal's structure and ground state.", "r²SCAN can choose the wrong magnetic order, or give one to a crystal that really has none."], "caution": "The crystal's structure or ground state is in some doubt; see the notes after the results.", "structure": {"origin_choice": 2, "cell": {"a": 10.105}, "sites": [["Mn", "8a", 0.125, 0.125, 0.125], ["Cr", "16d", 0.5, 0.5, 0.5], ["S", "32e", 0.2612, 0.2612, 0.2612]], "relaxed_in": "r²SCAN", "starting_structure": "a measured one from the Crystallography Open Database"}, "values": {"mean_charges_e": {"Mn": 1.25, "Cr": 1.42, "S": -1.02}, "mean_basin_volumes_Å3": {"Mn": 14.0, "Cr": 9.7, "S": 23.9}}, "ground_state": {"method": "r²SCAN", "program": "our DFT code", "energy_above_hull_meV_per_atom": 0, "magnetic_order": "ferrimagnetic"}, "notes_on_the_results": {"notes": ["The remaining notes are on the crystal's structure and ground state.", "Without a U, the gap in r²SCAN of a compound with moments on an open d shell can be several times too narrow."]}, "run_times": {"this_property": ["Our DFT code, r²SCAN single point with Bader charges (14 atoms, 6×6×6 k-mesh, spin-polarised): 39 s on 4 vCPUs (AMD EPYC)."]}}